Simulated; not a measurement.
{"formula": "RbKV2Cl8", "space_group": "R-3", "property": "band gap", "method": {"name": "HSE06, without phonons or spin–orbit coupling", "program": "dft", "known_error": "In our tests on 44 magnetic insulators of 3d metals, HSE06 missed the measured gap, mostly an edge of absorption, by 0.7 eV on average, and was usually too wide."}, "notes": ["HSE06's band edges were sought on its k-mesh, at points where the ground state's bands lie at or near their edges, and where its own levels pointed to a narrower gap. So a place that symmetry doesn't fix is usually taken from those bands, and is only rough.", "Excitations within a partly filled d shell can absorb light far below this gap.", "Coordinates of k are in the reciprocal axes of the conventional cell.", "The remaining notes are on the crystal's structure and ground state.", "r²SCAN+U+rVV10 can choose the wrong magnetic order, or give one to a crystal that really has none."], "caution": "The crystal's structure or ground state is in some doubt; see the notes after the results.", "structure": {"cell": {"a": 6.723, "c": 27.125}, "sites": [["Rb", "3a", 0, 0, 0], ["K", "3b", 0, 0, 0.5], ["V", "6c", 0, 0, 0.2566], ["Cl", "6c", 0, 0, 0.3387], ["Cl", "18f", -0.0075, 0.3851, 0.4362]], "relaxed_in": "r²SCAN+U+rVV10 (U = 1 eV on V)", "starting_structure": "a calculated one from the Alexandria database"}, "values": {"band_gap_eV": 3.58, "gap_type": "direct", "valence_top_at": "near k = (0.46, −0.42, 1.27)", "conduction_bottom_at": "near k = (0.46, −0.42, 1.27)", "least_direct_gap_eV": 3.58, "sizes_of_the_largest_moments_within_atomic_spheres_μB": {"V": 1.66}}, "ground_state": {"method": "r²SCAN+U+rVV10", "program": "dft", "energy_above_hull_meV_per_atom": 90, "band_gap_eV": 2.29, "magnetic_order": "ferromagnetic", "kind_of_order_is_decided_in_this_method": false}, "notes_on_the_results": {"notes": ["Both edges belong to the majority spin.", "The remaining notes are on the crystal's structure and ground state.", "The magnetic order is undecided, since the lowest states are too close to rank with confidence.", "The gap depends on the order: in r²SCAN+U+rVV10 and on the same k-points, another state, with opposed spins and no net moment, has a gap that is 0.12 eV wider."]}, "run_times": {"this_property": ["HSE06 single point with band energies (12 atoms, 25 k-points, bands at 5 k-points, spin-polarised): 33 s on 16 vCPUs (Intel Xeon)."]}}